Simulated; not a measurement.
{"formula": "Sr2Au2Zn", "space_group": "Immm", "property": "electric field gradients and quadrupole couplings", "method": {"name": "r²SCAN", "program": "dft", "known_error": "These runs use's own PAW data, which differ from the ground state's."}, "notes": ["The gradients are for atoms at rest. Vzz is the tensor's principal value of largest size. A coupling is the size of eQVzz/h, for the isotope's tabulated quadrupole moment Q (Stone, IAEA, INDC(NDS)-0833, 2021).", "Spin–orbit coupling is left out, which can move the gradients at and beside Au. In our tests it moved some heavy elements' by next to nothing, and Bi's in Bi₂Se₃ by over half."], "caution": "Some of these results are doubtful; see the notes after them.", "structure": {"cell": {"a": 4.276, "b": 6.604, "c": 9.284}, "sites": [["Sr", "4i", 0, 0, 0.3023], ["Au", "4g", 0, 0.2492, 0], ["Zn", "2b", 0, 0.5, 0.5]], "relaxed_in": "r²SCAN", "starting_structure": "a calculated one from the Alexandria database"}, "values": {"sites": {"Sr": {"Vzz_1e21_V_per_m2": -2.28, "asymmetry": 0.37, "isotope": "87Sr", "quadrupole_coupling_size_MHz": 16.8, "highest_NQR_line_MHz": 2.77}, "Au": {"Vzz_1e21_V_per_m2": 22.4, "asymmetry": 0.01, "Vzz_axis": "along c", "isotope": "197Au", "quadrupole_coupling_size_MHz": 296, "highest_NQR_line_MHz": 148}, "Zn": {"Vzz_1e21_V_per_m2": 5.75, "asymmetry": 0.09, "isotope": "67Zn", "quadrupole_coupling_size_MHz": 17.0, "highest_NQR_line_MHz": 5.08}}}, "ground_state": {"method": "r²SCAN", "program": "dft", "energy_above_hull_meV_per_atom": 55, "magnetic_order": "none"}, "notes_on_the_results": {"notes": ["By Löwdin's projections in the DFT code, Au's d orbitals hold 9.72 electrons, and dxy + dx²−y² − (dxz + dyz)/2 − dz² is +0.02, with z along the axis of Vzz. These counts move charge from anions to cations, so they compare only between sites with like neighbours, and to about 0.03 electron. A positive imbalance makes Vzz more positive, but uneven p orbitals, which aren't counted, often outweigh it.", "The gradient at Au is less sure than the known error says. Those of linear gold(I) were 11 to 38% too small, and those of square-planar gold(III) up to 1.9 mm/s off, most of all where the measured one is near zero.", "At Sr and Zn, a coarser mesh of k-points may change the gradient by up to a quarter, or by 0.04 × 10²¹ V/m² where it is small.", "The remaining notes are on the crystal's structure and ground state.", "Another structure of this formula, one from Alexandria in space group C2/m, lies 40 meV per atom below the crystal."]}, "run_times": {"this_property": ["r²SCAN single point with electric field gradients (5 atoms, 3,200 k-points): 2.3 min on 4 vCPUs (Intel Xeon).", "r²SCAN single point with electric field gradients on a coarser k-mesh as a check (5 atoms, 1,536 k-points): 48 s on 4 vCPUs (Intel Xeon).", "r²SCAN single point (5 atoms, 720 k-points): 47 s on 4 vCPUs (Intel Xeon).", "Together these used 16 vCPU-minutes."]}}